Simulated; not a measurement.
{"material": "amorphous Al₅₄Zr₂₀Sr₁₆Y₁₀ oxynitride with 44% N", "family": "amorphous high-κ oxides", "design": {"base": "Al", "second": "Y", "second_percent": 10, "third": "Sr", "third_percent": 16, "fourth": "Zr", "fourth_percent": 20, "nitrogen": 44}, "nominal_atomic_percent": {"Al": 24.04, "N": 24.41, "O": 31.07, "Sr": 7.12, "Y": 4.45, "Zr": 8.91}, "method": "One cell of this glass, which learned potentials quenched from the melt and DFT then relaxed. One cell's values scatter about the glass's. Springs kept the hot anions from pairing. So fast a quench leaves more disorder than a real glass has, and the composition may really crystallise or unmix. VASP then calculated the cells in r²SCAN+rVV10 at one k-point, without spin. A cell counts as relaxed if no force is over 0.15 eV/Å. A learned potential proposes how the ions follow a strain or a field, and directions in which it slides are pinned. That can leave one cell's modulus a fifth too high. The moduli are Voigt's averages, an upper bound. Neighbours are counted within 1.32 times the cation's usual distance to its three nearest anions, and their means are over the cations. The mean bond length averages each kind of bond's median. The formation energy is from the elements' crystals and molecules, whose runs had their own cutoff and k-meshes, with no correction. The electrons' responses are plain r²SCAN's. The spectrum is of independent electrons on a finer mesh, with the empty bands raised by HSE06's shift. Tauc's line is fitted where α is 30,000 to 200,000 per cm, and no gap is given where it ends well below the cells' lowest transitions. The index is at 633 nm, from ε∞ in a finite field, with that spectrum's dispersion.", "check_against_measurements": {"summary": "Against measurements on dense films and bulk glasses of oxides and oxynitrides, this method's mean error, and its root-mean-square error in a change, were: density 1% low and 5% (45 cases); Young's modulus 18% low and 21% (29 cases); index 1% high and 3% (34 cases); dielectric constant κ 3% low and 37% (76 cases); Tauc gap 13% low and 23% (31 cases, and 1 with no value). Over amorphous materials of all sorts, they were 1% high and 2% for 50 bond lengths, and 1% high and 13% for 53 coordination numbers. No formation energy or thermal conductivity was compared.", "properties": {"density": {"bar": "met", "least_change_taken_as_resolved": "12%"}, "Young's modulus": {"bar": "missed, with an error in a change of 21% (23% among films), against a bar of 11% and 64% for predicting no change", "least_change_taken_as_resolved": "26%"}, "refractive index": {"bar": "missed, with an error in a change of 4.1% among films, against a bar of 3.5% and 19% for predicting no change", "least_change_taken_as_resolved": "7%"}, "dielectric constant κ": {"bar": "missed, with an error in a change of 37% (45% among films), against a bar of 15% and 90% for predicting no change", "least_change_taken_as_resolved": "57%"}, "Tauc gap": {"bar": "missed, with an error in a change of 23%, against a bar of 9% and 39% for predicting no change", "least_change_taken_as_resolved": "26%"}, "mean bond length": {"bar": "missed, with an error in a change of 2.7% among films, against a bar of 2% and 22% for predicting no change", "least_change_taken_as_resolved": "4%"}, "mean coordination number": {"bar": "missed, with an error in a change of 13% (15% among films), against a bar of 10% and 69% for predicting no change", "least_change_taken_as_resolved": "17%"}}}, "atoms_in_the_cell": {"Al": 24, "N": 24, "O": 31, "Sr": 7, "Y": 4, "Zr": 9}, "density_g_per_cm3": 4.096, "youngs_modulus_gpa": 128.514, "mean_coordination": 4.841, "mean_bond_length_angstrom": 2.131, "formation_energy_ev_per_atom": -2.487, "bulk_modulus_gpa": 95.859, "shear_modulus_gpa": 50.336, "failures": [], "structure_from_the_learned_potential": {"cubic_cell_side_angstrom": 10.981, "positions_angstrom": {"Al": [[5.626, 2.702, 1.133], [1.791, 9.446, 9.279], [6.633, 1.997, 9.477], [1.982, 6.308, 9.296], [10.808, 8.38, 3.386], [9.84, 0.453, 3.802], [3.278, 5.059, 6.294], [7.546, 3.799, 7.739], [9.853, 6.759, 1.127], [9.937, 2.366, 9.071], [2.979, 7.413, 3.771], [8.56, 9.394, 5.388], [10.277, 5.197, 7.681], [7.5, 10.476, 2.875], [5.28, 10.893, 0.662], [8.455, 6.373, 6.177], [9.399, 1.529, 6.286], [5.563, 8.943, 3.229], [6.871, 1.27, 6.273], [7.438, 10.23, 7.875], [1.753, 7.555, 0.985], [4.741, 9.465, 8.98], [10.416, 10.545, 8.689], [7.672, 7.324, 3.388]], "N": [[7.448, 7.275, 10.198], [8.179, 10.957, 6.313], [2.255, 7.892, 10.204], [10.638, 1.716, 4.888], [5.445, 9.356, 10.64], [5.922, 3.587, 8.71], [3.252, 10.333, 8.502], [10.529, 1.2, 7.784], [3.897, 9.01, 3.989], [10.119, 9.734, 4.426], [7.21, 9.104, 4.134], [0.582, 10.605, 10.165], [9.453, 7.206, 2.837], [8.68, 9.906, 9.189], [6.272, 7.61, 2.07], [3.313, 5.837, 8.023], [8.414, 5.438, 7.906], [2.803, 2.739, 8.511], [7.294, 6.183, 4.819], [2.341, 0.82, 3.536], [7.935, 2.755, 6.294], [6.398, 1.289, 0.178], [0.997, 9.064, 1.965], [3.276, 7.131, 1.942]], "O": [[0.601, 6.176, 1.338], [10.566, 0.745, 2.153], [5.975, 9.206, 7.773], [1.194, 7.515, 4.18], [8.544, 8.124, 6.682], [6.403, 0.826, 8.117], [1.547, 2.988, 1.286], [2.201, 3.586, 3.825], [4.227, 3.085, 0.132], [5.044, 5.592, 10.806], [5.806, 10.506, 2.332], [1.531, 4.564, 6.311], [7.099, 3.714, 1.318], [5.295, 1.262, 5.55], [0.472, 9.261, 7.898], [10.203, 5.955, 6.071], [2.0, 4.906, 10.406], [10.333, 2.422, 10.758], [9.91, 8.19, 0.066], [4.354, 3.833, 5.615], [3.561, 10.963, 0.943], [3.43, 6.435, 5.171], [2.56, 1.558, 6.111], [8.501, 10.172, 1.434], [4.936, 2.763, 2.798], [9.432, 5.334, 0.118], [8.241, 2.761, 9.215], [0.266, 6.388, 8.594], [10.82, 3.747, 8.446], [10.23, 3.601, 2.271], [8.179, 1.044, 3.346]], "Sr": [[6.743, 3.895, 4.225], [3.292, 4.579, 1.784], [2.276, 1.47, 10.592], [1.299, 7.295, 6.555], [0.001, 5.276, 3.943], [5.48, 7.582, 6.037], [1.189, 10.653, 5.774]], "Y": [[9.273, 7.602, 8.875], [7.279, 5.123, 10.401], [8.748, 2.188, 1.372], [4.133, 1.234, 7.553]], "Zr": [[4.049, 4.267, 9.346], [2.787, 10.142, 2.569], [10.581, 10.033, 0.808], [7.547, 9.072, 10.875], [1.333, 2.787, 7.182], [4.891, 7.41, 0.603], [0.245, 4.232, 0.379], [3.754, 2.257, 4.414], [0.879, 2.242, 3.113]]}}, "structure_relaxed_by_dft": {"cubic_cell_side_angstrom": 10.985, "positions_angstrom": {"Al": [[5.619, 2.696, 1.124], [1.778, 9.441, 9.291], [6.631, 2.002, 9.473], [1.994, 6.309, 9.302], [10.811, 8.392, 3.388], [9.844, 0.469, 3.795], [3.262, 5.054, 6.293], [7.56, 3.804, 7.738], [9.85, 6.761, 1.13], [9.945, 2.369, 9.076], [2.975, 7.423, 3.781], [8.569, 9.409, 5.389], [10.29, 5.2, 7.69], [7.499, 10.486, 2.858], [5.259, 10.884, 0.649], [8.459, 6.374, 6.2], [9.405, 1.53, 6.289], [5.573, 8.934, 3.25], [6.872, 1.276, 6.285], [7.434, 10.239, 7.87], [1.752, 7.57, 0.985], [4.719, 9.431, 8.979], [10.417, 10.558, 8.697], [7.68, 7.326, 3.408]], "N": [[7.487, 7.287, 10.191], [8.185, 10.968, 6.318], [2.257, 7.893, 10.209], [10.643, 1.722, 4.892], [5.424, 9.335, 10.643], [5.94, 3.599, 8.714], [3.233, 10.299, 8.473], [10.546, 1.202, 7.786], [3.903, 9.019, 4.006], [10.123, 9.752, 4.418], [7.231, 9.116, 4.123], [0.578, 10.605, 10.174], [9.456, 7.216, 2.842], [8.678, 9.926, 9.193], [6.265, 7.579, 2.109], [3.321, 5.843, 8.023], [8.426, 5.444, 7.923], [2.814, 2.727, 8.5], [7.3, 6.184, 4.838], [2.339, 0.819, 3.539], [7.946, 2.759, 6.294], [6.365, 1.277, 0.155], [1.001, 9.07, 1.973], [3.268, 7.147, 1.953]], "O": [[0.599, 6.189, 1.332], [10.582, 0.758, 2.154], [5.983, 9.198, 7.795], [1.193, 7.533, 4.189], [8.554, 8.132, 6.674], [6.4, 0.828, 8.113], [1.546, 3.031, 1.308], [2.21, 3.587, 3.831], [4.221, 3.099, 0.127], [5.049, 5.611, 10.789], [5.807, 10.469, 2.303], [1.517, 4.559, 6.311], [7.092, 3.705, 1.285], [5.302, 1.264, 5.542], [0.448, 9.249, 7.92], [10.208, 5.961, 6.084], [2.003, 4.904, 10.405], [10.37, 2.419, 10.757], [9.927, 8.191, 0.072], [4.349, 3.832, 5.637], [3.543, 10.978, 0.933], [3.417, 6.433, 5.174], [2.555, 1.538, 6.106], [8.499, 10.188, 1.417], [4.938, 2.762, 2.793], [9.426, 5.331, 0.137], [8.248, 2.753, 9.218], [0.286, 6.38, 8.603], [10.823, 3.745, 8.442], [10.222, 3.605, 2.278], [8.185, 1.053, 3.321]], "Sr": [[6.767, 3.883, 4.222], [3.306, 4.585, 1.792], [2.239, 1.503, 10.621], [1.304, 7.296, 6.56], [10.984, 5.274, 3.959], [5.474, 7.565, 6.065], [1.191, 10.632, 5.771]], "Y": [[9.313, 7.627, 8.875], [7.29, 5.136, 10.39], [8.766, 2.205, 1.362], [4.121, 1.196, 7.545]], "Zr": [[4.068, 4.266, 9.334], [2.801, 10.144, 2.577], [10.584, 10.039, 0.82], [7.542, 9.096, 10.846], [1.325, 2.771, 7.181], [4.901, 7.407, 0.636], [0.25, 4.257, 0.37], [3.762, 2.26, 4.424], [0.88, 2.252, 3.123]]}}, "run_times": ["melt and quench on the learned potential PET-MAD-S 1.6 (with VASP's single points, to correct its pressure), 6 runs (99 to 101 atoms): 8,037 to 12,166 s each on 4 vCPUs (AMD EPYC).", "r²SCAN+rVV10 relaxation in VASP, 6 runs (99 to 101 atoms): 272 to 902 s each on 16 vCPUs (AMD EPYC).", "r²SCAN response to a field in VASP, 4 runs (99 to 101 atoms): 920 to 1,903 s each on 16 vCPUs (AMD EPYC, Intel Xeon).", "r²SCAN+rVV10 force constants in VASP, 4 runs (99 to 101 atoms): 512 to 1,070 s each on 16 vCPUs (AMD EPYC, Intel Xeon).", "r²SCAN+rVV10 elastic constants in VASP, 6 runs (99 to 101 atoms): 648 to 1,499 s each on 16 vCPUs (AMD EPYC, Intel Xeon).", "HSE06 levels in VASP, 4 runs (99 to 101 atoms): 155 to 515 s each on 16 vCPUs (AMD EPYC, Intel Xeon).", "r²SCAN optical spectrum in VASP, 4 runs (99 to 101 atoms): 448 to 780 s each on 16 vCPUs (AMD EPYC, Intel Xeon)."]}